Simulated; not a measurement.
{"formula": "LiBr", "space_group": "Fm-3m", "property": "effective masses", "method": {"name": "r²SCAN without spin–orbit coupling or phonons, as the bare bands' conductivity masses, averaged over each edge's carriers at 300 K", "program": "The DFT code and BoltzTraP2 26.3.1", "known_error": "In our tests against HSE06 with spin–orbit coupling, r²SCAN's mean masses were 8% off for the electrons of 12 semiconductors and 13% off for the holes of nine, which were mostly too light."}, "notes": ["The distance to the next band is the least at one k-point, among the states within 0.1 eV of the edge.", "Coordinates of k are in the reciprocal axes of the conventional cell.", "The remaining notes are on the crystal's structure and ground state.", "A real form can lie above another if it is made at high pressure or temperature. DFT can also misrank two forms, as r²SCAN puts rutile above anatase, and hcp Co above bcc.", "The gap of a halide in r²SCAN is typically 25 to 35% too narrow, by our tests."], "caution": "The crystal's structure or ground state is in some doubt; see the notes after the results.", "structure": {"cell": {"a": 5.48}, "sites": [["Li", "4a", 0, 0, 0], ["Br", "4b", 0.5, 0.5, 0.5]], "relaxed_in": "r²SCAN", "starting_structure": "a measured one from the Crystallography Open Database"}, "values": {"electron_mass_mₑ": 0.37, "electron_density_of_states_mass_mₑ": 0.36, "effective_density_of_conduction_states_at_300_K_per_cm3": 5.5e+18, "conduction_bottom_at": "Γ", "distance_to_the_next_conduction_band_eV": "over 5", "hole_mass_mₑ": 1.4, "hole_density_of_states_mass_mₑ": 8.9, "effective_density_of_valence_states_at_300_K_per_cm3": 6.7e+20, "valence_top_at": "near k = (0.13, 0.13, 0)", "distance_to_the_next_valence_band_eV": 0.0}, "ground_state": {"method": "r²SCAN", "program": "dft", "energy_above_hull_meV_per_atom": 7, "magnetic_order": "none"}, "notes_on_the_results": {"notes": ["Electrons, whose edge lies at Γ: 0.37 mₑ in all directions. Their density-of-states mass, with all bands and valleys, is 0.36 mₑ. At the edge's own wavevector, the next band lies 5.36 eV higher. Among the states within 0.1 eV of the edge, that vertical distance falls to about 5.10 eV.", "The valence band comes within 0.02 eV of its top at Γ too.", "The remaining notes are on the crystal's structure and ground state.", "The crystal lies 7 meV per atom above another structure of this formula, one from the Materials Project in space group P6_3mc.", "The competing phase LiBr in space group P6_3mc has its ions in tetrahedra, and isn't the usual form, which is rock salt."]}, "run_times": {"this_property": ["r²SCAN single point with band energies, 7 runs (2 atoms, 6×6×6 k-mesh): from 3 s (bands at 56 k-points) to 6 s (bands at 320 k-points) on 4 vCPUs (AMD EPYC), summing to 32 s.", "BoltzTraP2, band interpolation and Boltzmann transport (2 atoms, 4 bands, 512 irreducible k-points): 60 s on 4 vCPUs (AMD EPYC).", "Together these used 6.1 vCPU-minutes."]}}